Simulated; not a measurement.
{"formula": "RbSn2(AsO4)3", "space_group": "R-3c", "property": "orbital make-up of the electronic states", "method": {"name": "r²SCAN, with Löwdin's projections of the states", "program": "our DFT code", "known_error": "In our tests on 61 crystals, our DFT code and VASP agreed within 0.05 eV on a centre and 1 point on a share nine times in ten, but another choice of orbitals often changes a share by 10 to 60% of itself, and typically moves a centre by 0.1 eV, or by 0.3 for an early metal's d and 0.7 for a metal's p."}, "notes": ["Our DFT code projects the states on free atoms' orbitals, made orthogonal by Löwdin's method, and our own script averages over energy, so counts and shares are approximate.", "A shell's centre is the mean energy of the middle 80% of its filled states, over all its element's atoms, and its marks are the means around their 10% and 90% points. Its count includes its share of the bonds, so a formally empty shell has one too.", "What a shell has below the lowest energy that is counted, as in the 2s bands of N, O and F, is left out, so its count can be short.", "Energies are from the valence-band top, and states are counted down to −12 eV, or −17 for Rb 4p, Sn 5s and As 4s. A shell may have gaps between its marks, so its centre is a mean and needn't be a level. Weight in a distant band can pull a mark far out, and the centre too.", "The shares of the highest filled and the lowest empty state are means over any states that are degenerate with them. Those within 0.3 eV can differ, since a flatter band nearby can outweigh that state.", "The rest of the states lies in shells that aren't named, such as most elements' outer s, or in no orbital, as between the atoms. Most metals' empty p shells aren't projected on, so their neighbours' counts and shares take in part of that weight.", "These states are calculated without spin–orbit coupling, which would split Rb 4p and Sn 5p.", "The remaining notes are on the crystal's structure and ground state.", "The gap in r²SCAN is typically 20 to 30% too narrow, by our tests."], "caution": "The crystal's structure or ground state is in some doubt; see the notes after the results.", "values": {"filled_shells": {"Rb 4p": {"electrons_per_atom": 6.0, "centre_eV": -7.75, "lower_mark_eV": -7.8, "upper_mark_eV": -7.5}, "Sn 5s": {"electrons_per_atom": 0.6, "centre_eV": -7.43, "lower_mark_eV": -9.7, "upper_mark_eV": -3.3}, "Sn 5p": {"electrons_per_atom": 0.9, "centre_eV": -4.8, "lower_mark_eV": -8.3, "upper_mark_eV": -1.8}, "As 4s": {"electrons_per_atom": 0.5, "centre_eV": -8.54, "lower_mark_eV": -9.7, "upper_mark_eV": -5.8}, "As 4p": {"electrons_per_atom": 1.2, "centre_eV": -4.5, "lower_mark_eV": -6.4, "upper_mark_eV": -2.1}, "O 2p": {"electrons_per_atom": 5.0, "centre_eV": -2.11, "lower_mark_eV": -6.2, "upper_mark_eV": -0.4}}, "shares_within_0.3_eV_of_the_valence_band_top_percent": {"O 2p": 98, "the rest": 1}, "shares_within_0.3_eV_of_the_conduction_band_bottom_percent": {"Sn 5s": 30, "As 4s": 20, "O 2p": 18, "Sn 5p": 1, "the rest": 32}, "shares_of_the_highest_filled_state_percent": {"O 2p": 98, "the rest": 1}, "shares_of_the_lowest_empty_state_percent": {"Sn 5s": 30, "As 4s": 20, "O 2p": 16, "the rest": 34}}, "structure": {"cell": {"a": 8.787, "c": 24.876}, "sites": [["Rb", "6b", 0, 0, 0], ["Sn", "12c", 0, 0, 0.1512], ["As", "18e", 0.2797, 0, 0.25], ["O", "36f", 0.0344, 0.1929, 0.9012], ["O", "36f", 0.0754, 0.2183, 0.1968]], "relaxed_in": "r²SCAN", "starting_structure": "a calculated one from the Materials Cloud three-dimensional crystals database, as copied in the data set Massive Atomic Diversity"}, "ground_state": {"method": "r²SCAN", "program": "our DFT code", "energy_above_hull_meV_per_atom": 11, "magnetic_order": "none"}, "notes_on_the_results": {"notes": ["The highest energy at which Rb 4p holds most of the states is −7.55 eV, with no empty range between that and the next filled states.", "The remaining notes are on the crystal's structure and ground state.", "The crystal lies 11 meV per atom above another structure of this formula, one built by analogy with a form of RbSn₂P₃O₁₂, in space group R-3."]}, "run_times": {"this_property": ["Our DFT code, r²SCAN single point with density of states (36 atoms, 4×4×4 k-mesh, 8×8×8 k-mesh for the density of states): 63 s on 16 vCPUs (AMD EPYC)."]}}